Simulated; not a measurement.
{"formula": "Ca4AuGa", "space_group": "C2/c", "property": "relaxed structure and formation energy", "method": {"name": "r²SCAN", "program": "dft", "known_error": "On alloys and other crystals with few anions or none in our tests, it missed measured formation enthalpies by 0.05 eV per atom and volumes by 1.5% on average. Its competing phases and elements may have used any of our builds. Put on one zero, their energies agreed within 0.13 meV per atom in nine of ten, but about one magnetic run in fifty ended in another state."}, "notes": ["A learned potential took the relaxation's first steps, and DFT finished it. No distortion of lower symmetry was looked for, except any that an order of spins or orbitals brings, so the crystal may be unstable against one.", "The values with spin–orbit coupling rest on a further run, with no atom moved. All the others leave it out.", "The hull is built from a list of measured and predicted phases of these elements, in the same method. Most of those were relaxed by a learned potential and then loosely by DFT, which in a few left the potential's cell as it was.", "In our tests the cohesive energies of 22 transition metals missed by 0.4 eV per atom on average, and a compound carries its elements' errors in proportion.", "The states at the Fermi level are averaged over about 0.1 eV.", "A label such as Ca1 counts that element's sites, in the structure's order.", "The formation energy is relative to fcc Ca, fcc Au and α-Ga.", "Our list of phases has no other structure of this formula, so none was compared."], "structure": {"cell": {"a": 9.508, "b": 13.983, "c": 6.817, "beta": 124.36}, "sites": [["Ca", "8f", 0.1253, 0.1808, 0.0897], ["Ca", "8f", 0.1973, 0.4425, 0.2641], ["Au", "4e", 0, 0.0047, 0.25], ["Ga", "4e", 0, 0.6344, 0.25]], "relaxed_in": "r²SCAN", "before_relaxation": {"source": "a calculated one from the Alexandria database", "space_group": "C2/c", "cell": {"a": 9.541, "b": 14.028, "c": 6.823, "beta": 124.09}, "sites": [["Ca", "8f", 0.1256, 0.181, 0.0914], ["Ca", "8f", 0.1957, 0.4412, 0.2636], ["Au", "4e", 0, 0.0045, 0.25], ["Ga", "4e", 0, 0.6354, 0.25]]}}, "values": {"formation_energy_eV_per_atom": -0.474, "energy_above_hull_meV_per_atom": 55, "cohesive_energy_eV_per_atom": 2.91, "band_gap_eV": 0.0, "states_at_fermi_level_per_eV_per_atom": 0.7, "unenhanced_sommerfeld_coefficient_mJ_per_K2_per_mol_of_atoms": 1.66, "density_g_per_cm3": 3.79, "volume_Å3_per_atom": 31.17, "magnetic_order": "none", "formation_energy_with_spin_orbit_eV_per_atom": -0.48, "band_gap_with_spin_orbit_eV": 0.0, "states_at_fermi_level_with_spin_orbit_per_eV_per_atom": 0.68, "dimensions_of_bonding": 3, "is_polar": false, "nearest_neighbours_Å": {"Ca–Au": 3.01, "Ca–Ga": 3.09}, "neighbours": {"Ca1": "2 Ga at 3.15 and 3.22 Å, 2 Au at 3.19 and 3.22 Å and 8 Ca at 3.61 to 4.10 Å", "Ca2": "2 Au at 3.01 and 3.06 Å, 2 Ga at 3.09 and 3.24 Å and 7 Ca at 3.61 to 3.79 Å", "Au": "8 Ca at 3.01 to 3.22 Å and 2 Au at 3.41 Å", "Ga": "8 Ca at 3.09 to 3.24 Å"}, "lowest_mixture_of_other_formulas": [{"formula": "Ca5Au2Ga", "space_group": "I4/mcm", "share_of_atoms": 0.548, "formation_energy_eV_per_atom": -0.626, "structure_is_from": "Alexandria"}, {"formula": "Ca28Ga11", "space_group": "Imm2", "share_of_atoms": 0.348, "formation_energy_eV_per_atom": -0.362, "structure_is_from": "the Materials Project"}, {"formula": "Ca5Au2", "space_group": "C2/c", "share_of_atoms": 0.104, "formation_energy_eV_per_atom": -0.573, "structure_is_from": "the Materials Project"}], "energy_above_that_mixture_meV_per_atom": 55}, "notes_on_the_results": {"notes": ["No moments survive from a start with parallel spins."]}, "run_times": {"relaxation_and_ground_state": ["The learned potential PET-MAD, first guess at the structure, which DFT may not use (12 atoms): 12 s on 4 vCPUs (AMD EPYC).", "r²SCAN single point, 2 runs (12 atoms): 26 s (90 k-points, light settings) and 92 s (36 k-points, spin-polarised) on 4 vCPUs (Intel Xeon).", "r²SCAN single point, 2 runs (12 atoms): 9 s (90 k-points, spin-polarised, light settings) and 22 s (240 k-points) on 16 vCPUs.", "r²SCAN relaxation (12 atoms, 120 k-points, 5 steps): 30 s on 16 vCPUs (Intel Xeon).", "r²SCAN single point with band energies (12 atoms, 120 k-points, bands at 200 k-points): 14 s on 16 vCPUs (AMD EPYC).", "r²SCAN single point with density of states (12 atoms, 60 k-points, 480-point k-mesh for the density of states): 11 s on 16 vCPUs (AMD EPYC).", "r²SCAN+SOC single point with density of states (12 atoms, 60 k-points, 480-point k-mesh for the density of states): 47 s on 16 vCPUs (AMD EPYC).", "Together these used 44 vCPU-minutes."]}}